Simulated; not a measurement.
{"formula": "ScMnPd2", "space_group": "Fm-3m", "property": "magnetic moments under pressure", "method": {"name": "r²SCAN, from cells of slightly less and more volume with the shape and atoms relaxed, at 0 K", "program": "dft", "known_error": "In our tests of r²SCAN on three strongly magnetic metals, the net moment's fall with pressure was within 12% of the measured one in two of them, but three times too small in YFe₂, and in 29 crystals whose d ln m/d ln V was 1 or more, another meta-GGA found no magnetic order in half, and typically differed by a factor of two in the rest."}, "notes": ["The remaining notes are on the crystal's structure and ground state.", "r²SCAN can give a metal moments that are too large, or that the real one lacks, and can choose the wrong order."], "structure": {"cell": {"a": 6.404}, "sites": [["Sc", "4a", 0, 0, 0], ["Mn", "4b", 0.5, 0.5, 0.5], ["Pd", "8c", 0.25, 0.25, 0.25]], "relaxed_in": "r²SCAN", "starting_structure": "a calculated one from the Alexandria database"}, "values": {"log_moment_slope_with_log_volume": 0.28, "hydrostatic_bulk_modulus_GPa": 128}, "ground_state": {"method": "r²SCAN", "program": "dft", "energy_above_hull_meV_per_atom": 14, "magnetic_order": "ferromagnetic"}, "notes_on_the_results": {"notes": ["With 2% less and more volume (steps of 0.02 in ln V), and the shape and atoms relaxed, in the same magnetic order, the pressure changes by +2.67 and −2.43 GPa, which is a bulk modulus of 128 GPa.", "The integral of the spin density's size, which is 1.23 μB per atom, changes by −0.56% when squeezed and by +0.54% when stretched, so d ln m/d ln V is 0.28. The net moment changes by −0.016 and +0.016 μB per formula unit."]}, "run_times": {"this_property": ["r²SCAN relaxation in a fixed cell, 3 runs (4 atoms, 15×15×15 k-mesh, spin-polarised, 1 step): 6 to 11 s each on 16 vCPUs (Intel Xeon), summing to 28 s."]}}